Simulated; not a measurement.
{"reaction": "GaMe2F → GaMeF + Me", "what": "Loss of Me from fluorodimethylgallium as a radical, in the gas", "ligands": {"Me": "methyl"}, "about": "Each species is calculated as one uncharged molecule in vacuum, in its lowest form found, whatever its form in a real solid, liquid or vapour. Molecules are chosen to fill series, and some have never been made.", "series": ["Loss of Me from MMe2F as a radical, in the gas", "Loss of X from GaFX2 as a radical, in the gas", "Loss of Me from GaMe2Z as a radical, in the gas", "Loss of Me from GaMeₙF₃₋ₙ as a radical, in the gas"], "method": {"program": "The DFT code, in Gaussian basis sets, with all electrons and scalar relativity (X2C).", "structures": "Shapes, conformers and spins were searched with the learned potential OrbMol-v2. The lowest few of each spin were then relaxed in PBE0-D3(BJ), which also gave the harmonic vibrations. That used x2c-TZVPPall on C and H, and the energies' basis on other atoms.", "energies": "Single points on those structures, each with a search for lower electronic states, in x2c-TZVPPall (quadruple zeta from K on) with added diffuse functions, and with no counterpoise correction. Open shells are unrestricted, and so is a singlet where that lowers it. Each species has the spin that is lowest in ωB97M-V, which is the main method. ωB97M(2) is a double hybrid.", "CCSD(T)": "On restricted Hartree–Fock orbitals, in x2c-TZVPPall, plus MP2's change on going to x2c-QZVPPall with added diffuse functions. Hf to Hg instead have cc-pwCVTZ-PP and cc-pwCVQZ-PP, with core potentials. The valence is correlated, with any shells just under it, and the rest is frozen. It isn't extrapolated to a complete basis.", "thermal_terms": "An ideal gas at 1 bar, of rigid rotors with PBE0-D3(BJ)'s unscaled harmonic vibrations. The entropy of modes under about 100 cm⁻¹ is damped by Grimme's formula. Only one conformer counts, so entropies and free energies of floppy molecules are rough. All the methods share these terms, and the spin–orbit shift.", "charges_and_bond_orders": "Intrinsic charges and spin populations come from the DFT code's own form of intrinsic atomic orbitals, and bond orders are Wiberg–Mayer indices in similar orbitals.", "spin_orbit_coupling": "Only degenerate radicals' first-order lowering is counted, from their PBE0 orbitals, or for a free atom from the DFT code's built-in PBE atom."}, "check_against_measurements": "This reaction counts as unchecked, as the check had too few cases like it. On 36 measured main-group bond enthalpies (nearly all to H, halogens or alkyls, and none of them to Ga or In), ωB97M-V is off by a mean of 10 kJ/mol (3.1%), and passes the marks that were set beforehand.", "check_of_the_search": "Of 139 random reactions that were searched again, with 2.5 times the effort and other random starts, 0 of 263 species and 2 of 32 saddles came out over 4 kJ/mol lower. The largest fall in a barrier was 41 kJ/mol (13%). The reaction enthalpies moved by a mean of 0.1 kJ/mol (0.04%). That leaves out 1 whose repeat hadn't ended.", "products_less_reactants": {"enthalpy_at_298_K_kJ_per_mol": {"ωB97M-V": 314.6, "PBE0-D3(BJ)": 305.4, "r²SCAN-D4": 289.9, "ωB97M(2)": 318.9, "CCSD(T)": 318.5}, "agreement": "The 5 values agree on its sign. They span 29 kJ/mol, or 9% of ωB97M-V's.", "its_parts_kJ_per_mol": {"ωB97M-V electronic energy": 328.9, "spin–orbit shift": 0.0, "PBE0-D3(BJ) zero-point energy": -18.4, "heating to 298 K": 4.1}, "PBE0-D3(BJ)_entropy_at_298_K_J_per_mol_K": 154, "ωB97M-V_Gibbs_energy_at_1_bar_kJ_per_mol": {"298 K": 269, "500 K": 236, "700 K": 204}, "D3(BJ)_dispersion's_part_of_PBE0's_value_kJ_per_mol": 4.0}, "the_broken_bond_in_PBE0-D3(BJ)": {"ligand": "Me", "distances_Å": {"Ga–C": 1.941}, "bond_order": 0.88, "relaxed_force_constant_N_per_m": 244, "ligand's_intrinsic_charge_e": -0.29, "ligand's_Bader_charge_e": -0.38, "electronic_energy_to_part_the_unrelaxed_fragments_kJ_per_mol": 355, "their_relaxation_afterwards_kJ_per_mol": {"the rest": -3, "the ligand": -33}}, "ceilings_on_the_rate": {"method": "A rough ceiling, as no path was searched: the equilibrium constant, times the rate at which the two products would rejoin if every collision of hard spheres 5 Å across did so, and at most kT/h. A barrier to rejoining, a change of spin or the need to line up makes the real rate lower, perhaps by powers of ten. It's the forward rate alone, in the high-pressure limit, so a small molecule at a reactor's pressure can be far slower, and a surface far faster. The rates aren't checked against measurements, and an error of 10 kJ/mol changes one 8-fold at 300 °C. The methods share their entropies, whose error can be tenfold too, and isn't in the spread.", "200 °C": {"log10_of_the_rate_per_s": {"ωB97M-V": -16.5, "PBE0-D3(BJ)": -15.5, "r²SCAN-D4": -13.8, "ωB97M(2)": -17.0, "CCSD(T)": -17.0}, "spread_across_methods_in_powers_of_ten": 3.2, "in_ωB97M-V": {"set_by": "the products' parting", "ΔH_kJ_per_mol": 315, "log10_of_the_prefactor_of_exp(−ΔH/RT)_per_s": 18.2}}, "300 °C": {"log10_of_the_rate_per_s": {"ωB97M-V": -10.5, "PBE0-D3(BJ)": -9.6, "r²SCAN-D4": -8.2, "ωB97M(2)": -10.9, "CCSD(T)": -10.8}, "spread_across_methods_in_powers_of_ten": 2.6, "in_ωB97M-V": {"set_by": "the products' parting", "ΔH_kJ_per_mol": 314, "log10_of_the_prefactor_of_exp(−ΔH/RT)_per_s": 18.2}}, "400 °C": {"log10_of_the_rate_per_s": {"ωB97M-V": -6.2, "PBE0-D3(BJ)": -5.5, "r²SCAN-D4": -4.3, "ωB97M(2)": -6.5, "CCSD(T)": -6.5}, "spread_across_methods_in_powers_of_ten": 2.2, "in_ωB97M-V": {"set_by": "the products' parting", "ΔH_kJ_per_mol": 313, "log10_of_the_prefactor_of_exp(−ΔH/RT)_per_s": 18.1}}}, "species": [{"species": "GaMe2F", "name": "fluorodimethylgallium", "formula": "C2H6FGa", "spin": "singlet", "starts_relaxed": {"by the learned potential": 16, "by DFT, until clearly higher": 1}, "in_PBE0-D3(BJ)": {"bonds_to_the_centre": [{"ligand": "Me", "count": 2, "distances_Å": {"Ga–C": 1.941}, "bond_order": 0.88, "relaxed_force_constant_N_per_m": 244, "ligand's_intrinsic_charge_e": -0.29}, {"ligand": "F", "count": 1, "distances_Å": {"Ga–F": 1.77}, "bond_order": 0.67, "relaxed_force_constant_N_per_m": 357, "ligand's_intrinsic_charge_e": -0.59}], "angles_degrees": {"C–Ga–C": [136], "C–Ga–F": [112]}, "centre's_charge_e": {"intrinsic": 1.16, "Bader": 1.51}, "dipole_moment_D": 2.9, "highest_filled_level_eV": -8.04, "orbital_gap_eV": 7.39, "zero_point_energy_kJ_per_mol": 192.8, "entropy_at_298_K_J_per_mol_K": 348, "strongest_harmonic_infrared_bands_[cm⁻¹,km/mol]": [[184, 20], [622, 50], [641, 99], [751, 44], [784, 50]], "atoms_Å": "Ga 0.000 0.000 0.000; C 0.562 -1.839 0.264; H 1.650 -1.896 0.188; H 0.254 -2.236 1.230; H 0.146 -2.464 -0.529; C -0.900 1.354 1.059; H -0.329 2.283 1.028; H -1.034 1.049 2.097; H -1.881 1.556 0.623; F 0.406 0.589 -1.619"}}, {"species": "GaMeF", "name": "fluoro(methyl)gallium", "formula": "CH3FGa", "spin": "doublet", "⟨S²⟩_in_ωB97M-V": 0.755, "starts_relaxed": {"by the learned potential": 24, "by DFT, until clearly higher": 3}, "in_PBE0-D3(BJ)": {"bonds_to_the_centre": [{"ligand": "Me", "count": 1, "distances_Å": {"Ga–C": 2.0}, "bond_order": 0.92, "relaxed_force_constant_N_per_m": 162, "ligand's_intrinsic_charge_e": -0.22}, {"ligand": "F", "count": 1, "distances_Å": {"Ga–F": 1.771}, "bond_order": 0.72, "relaxed_force_constant_N_per_m": 347, "ligand's_intrinsic_charge_e": -0.57}], "angles_degrees": {"C–Ga–F": [113]}, "centre's_charge_e": {"intrinsic": 0.8, "Bader": 1.04}, "centre's_intrinsic_spin_population": 0.68, "dipole_moment_D": 2.78, "highest_filled_level_eV": -6.09, "orbital_gap_eV": 3.17, "zero_point_energy_kJ_per_mol": 96.1, "entropy_at_298_K_J_per_mol_K": 307, "strongest_harmonic_infrared_bands_[cm⁻¹,km/mol]": [[155, 8], [482, 8], [630, 107], [725, 23], [1436, 5]], "atoms_Å": "Ga 0.000 0.000 0.000; C -0.823 0.374 -1.784; H -1.903 0.309 -1.649; H -0.485 -0.416 -2.456; H -0.535 1.353 -2.158; F -0.454 -1.587 0.642"}}, {"species": "Me", "name": "methyl radical", "formula": "CH3", "smiles": "[CH3]", "spin": "doublet", "⟨S²⟩_in_ωB97M-V": 0.753}], "run_times": ["search over shapes, conformers and spins, with the learned potential OrbMol-v2, 3 runs (4 to 10 atoms): 14 to 19 s each on 4 vCPUs (AMD EPYC, Intel Xeon).", "PBE0-D3(BJ) relaxations and vibrations, in the DFT code, 3 runs (4 to 10 atoms): 14 to 136 s each on 4 vCPUs (AMD EPYC, Intel Xeon).", "single points in four functionals, with PBE0's charges and bond orders, in the DFT code, 3 runs (4 to 10 atoms): 15 to 46 s each on 4 vCPUs (AMD EPYC).", "CCSD(T) in a triple-zeta basis, and MP2 in a quadruple-zeta one, in the DFT code, 2 runs (6 to 10 atoms): 33 to 35 s each on 8 vCPUs (AMD EPYC).", "CCSD(T) in a triple-zeta basis, and MP2 in a quadruple-zeta one, in the DFT code (4 atoms): 4 s on 4 vCPUs (AMD EPYC).", "PBE0-D3(BJ) single points of the two unrelaxed fragments, in the DFT code (6 atoms): 5 s on 4 vCPUs (AMD EPYC)."]}